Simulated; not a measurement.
{"material": "amorphous SiO₂/largely crystalline HfO₂ with an oxide layer of 50% Al and 50% Ga", "family": "dipole layers between amorphous silica and largely crystalline hafnia", "design": {"dopant": "Ga", "codopant": "Al", "share": 50}, "added_cations_1e14_per_cm2": {"Al": 3.63, "Ga": 3.63}, "method": "Learned potentials made this structure. NEP89 quenched the two films, and PET-MAD relaxed them, and then, with every mass set to 25 u, melted the middle of the stack at 5000 K, held it at 3200 K for 4.5 ps, cooled it to 1400 K in 9 ps and then to 100 K, and relaxed it. r²SCAN at 500 eV (PAW, Γ point, dipole correction) then relaxed it for up to 12 steps, towards 0.12 eV/Å. Atoms tagged 0 stayed where the potentials put them, and those tagged 2 moved as one body. The undoped stacks' and crystalline oxides' values were calculated beforehand in the DFT code, with the same PAW files. A threshold shift is the vacuum step of a blank, which is the same stack with a layer of HfO₂, less this stack's.", "check_against_measurements": "This method missed its check: for six elements, differences between mean shifts were 0.32 V off, where 0.25 was allowed and predicting no change gives 0.44. That supports a large change's direction, and not its size. The other quantities are unchecked. Measured with Al alone, in other stacks: +40 mV for each 10¹⁴/cm² (Suarez-Segovia et al., IEEE Electron Device Letters), and +0.12 V for 0.56 nm of its oxide (Zheng et al., IEEE Transactions on Electron Devices, 2022). No measured shift was compared for Ga.", "limits": "There is no silicon channel, gate metal or fixed charge, and the layer was put at the interface by hand. The potentials have no explicit long-range electrostatics. PET-MAD's energies favour large dipoles more than r²SCAN's do, so it probably exaggerates differences between layers. The slab's free faces can set its gap. The melt's height is fixed by an assumed volume for each oxide, which the added thickness mostly repeats.", "note": "This is one small glass. Its step scatters from glass to glass by 0.6 to 1.2 V, depending on the layer, so only the mean of many is a prediction. A state's shares are as the DFT code divides it among the atoms, and another division would give other shares.", "zero_of_the_shifts": "The blank only adds HfO₂ to HfO₂, which should shift nothing, yet its vacuum step lies 0.26 ± 0.05 V from that of the stack with no layer, for an unknown cause. So the zero of these shifts is unsure by about that much, and those from the blank were mostly more negative than the measured ones.", "threshold_shift_of_all_cells_V": {"mean": 0.173, "standard_error": 0.076, "cells": 128, "mean_from_the_stack_with_no_layer": 0.437}, "r2SCAN": {"vacuum_step_hafnia_less_silica_eV": -2.437, "slab_gap_eV": 3.476, "highest_filled_state_shares": {"O": 0.95, "Si": 0.03, "Hf": 0.0, "Ga": 0.0, "Al": 0.01}, "lowest_empty_state_shares": {"O": 0.39, "Si": 0.0, "Hf": 0.61, "Ga": 0.0, "Al": 0.0}, "threshold_shift_V": 0.81, "largest_force_left_eV_per_angstrom": 0.046, "dopants": {"Al": {"effective_coordination_number": 4.22, "oxygen_bond_angstrom": 1.793, "share_of_its_oxygens_on_Si": 0.59, "share_of_its_oxygens_on_Hf": 0.41}, "Ga": {"effective_coordination_number": 4.14, "oxygen_bond_angstrom": 1.883, "share_of_its_oxygens_on_Si": 0.67, "share_of_its_oxygens_on_Hf": 0.33}}, "Si_O_Si_bridges": 36, "oxygens_on_one_Si": 24, "O_O_bonds": 0}, "structure_from_the_learned_potentials": {"cell_angstrom": [10.5, 10.5, 29.0], "elements": "O O O Si O Si Si Si O O O O O O Si O Si Si O O O O O O Si O Si O O Si Si Si O Si O O O Si Si O O O O O O O O Si O O O Si O Si O O O O O O Si O Si O Si O Si O Si O Si O O O O O O O Hf O O O O O O Hf Hf Hf O Hf O Hf O O Hf O O O O O O O O O O Hf O O Hf O O O O Hf O Hf Hf O O O O Hf O Hf O O Hf O O O Hf Hf O O Hf Hf Hf Hf O Hf Hf O O Hf O O O O Ga Al Ga O O Al O O O Al O O Ga O Ga Al", "tags": "10100011111111100111100011000101010111110011101110101110000000100111000011211211212212221111122212121121122211221111222221211221111121222221222111111111111111111111", "positions_angstrom": [[6.351, 3.789, 12.429], [4.009, 0.845, 5.948], [10.451, 3.43, 15.308], [4.506, 9.771, 6.063], [3.148, 3.468, 6.415], [2.521, 4.906, 7.012], [3.31, 5.071, 9.979], [8.811, 3.026, 9.427], [3.41, 6.277, 15.165], [0.932, 7.88, 10.161], [5.099, 9.083, 13.928], [9.385, 7.467, 15.974], [1.998, 6.943, 12.591], [0.559, 3.992, 12.796], [5.532, 0.065, 14.627], [4.399, 2.02, 8.308], [7.486, 9.611, 6.254], [4.688, 1.074, 9.644], [1.267, 1.351, 11.577], [3.29, 0.508, 10.206], [7.478, 6.557, 11.085], [7.993, 0.663, 6.113], [10.472, 0.589, 6.497], [8.596, 8.468, 5.84], [6.204, 8.007, 13.233], [9.436, 7.529, 12.682], [9.773, 7.464, 6.396], [3.448, 8.718, 5.352], [9.188, 4.302, 8.525], [2.519, 0.385, 11.612], [3.411, 1.947, 7.01], [6.024, 3.483, 10.919], [0.634, 7.739, 5.506], [3.3, 1.593, 14.41], [2.069, 1.305, 7.669], [2.562, 9.184, 11.784], [0.731, 5.88, 14.709], [2.135, 7.677, 11.165], [10.465, 4.564, 14.13], [7.284, 3.339, 9.935], [2.666, 6.396, 6.304], [0.243, 10.16, 8.893], [8.985, 8.645, 10.266], [4.981, 4.823, 10.43], [2.276, 4.043, 10.601], [9.349, 5.873, 6.323], [5.708, 10.279, 9.664], [4.578, 4.413, 18.752], [7.194, 8.819, 12.264], [8.902, 1.745, 8.391], [5.15, 2.153, 10.751], [9.834, 4.478, 7.037], [3.22, 6.682, 10.41], [6.859, 9.14, 16.843], [9.864, 2.921, 10.583], [1.863, 9.152, 7.192], [10.144, 7.732, 7.973], [6.03, 9.548, 5.481], [9.42, 3.087, 6.231], [0.948, 4.583, 7.186], [9.185, 1.55, 6.791], [3.348, 5.159, 8.369], [8.348, 7.847, 11.532], [7.209, 9.273, 7.817], [2.166, 7.961, 6.077], [7.008, 7.139, 14.345], [10.287, 8.643, 9.306], [6.761, 10.079, 15.543], [1.078, 0.036, 7.553], [4.611, 9.432, 7.661], [5.838, 8.989, 8.615], [5.655, 7.423, 9.004], [3.109, 4.688, 19.395], [2.286, 4.241, 16.413], [1.782, 4.298, 23.596], [1.922, 1.856, 17.814], [3.084, 8.146, 19.745], [4.22, 0.788, 23.646], [7.497, 9.568, 19.556], [8.4, 7.726, 19.42], [1.817, 2.551, 21.639], [8.332, 1.008, 19.57], [1.78, 0.797, 23.592], [7.033, 7.792, 23.597], [0.596, 0.922, 20.016], [5.658, 4.292, 22.123], [0.41, 4.294, 22.12], [8.326, 6.041, 23.22], [0.717, 3.97, 19.936], [6.69, 2.414, 19.366], [5.842, 0.625, 20.081], [1.369, 5.964, 19.415], [0.539, 7.854, 19.938], [4.223, 4.29, 23.647], [5.658, 0.79, 22.124], [9.471, 0.793, 23.648], [6.162, 7.7, 16.776], [1.819, 9.542, 21.638], [8.328, 9.3, 17.554], [9.474, 4.292, 23.646], [0.622, 9.502, 17.655], [3.237, 9.758, 17.836], [9.79, 2.545, 21.83], [3.263, 0.821, 13.006], [7.674, 5.365, 17.318], [8.324, 9.54, 23.222], [9.794, 9.546, 21.833], [4.541, 2.54, 21.833], [1.671, 9.542, 19.48], [3.176, 0.528, 20.014], [7.068, 6.043, 21.637], [9.792, 6.043, 21.827], [8.372, 3.792, 19.767], [2.601, 2.366, 19.587], [5.888, 8.162, 20.022], [8.496, 3.586, 16.254], [8.323, 2.542, 23.223], [4.543, 9.539, 21.83], [7.069, 9.537, 21.639], [7.033, 4.294, 23.593], [1.782, 7.791, 23.59], [4.521, 9.515, 19.422], [1.819, 6.039, 21.634], [3.252, 7.756, 13.814], [8.889, 5.048, 14.376], [4.543, 6.04, 21.83], [0.407, 0.796, 22.123], [4.541, 2.749, 18.802], [1.872, 1.537, 15.258], [5.906, 4.564, 19.749], [2.085, 10.245, 16.409], [9.813, 2.416, 19.382], [9.474, 7.79, 23.643], [7.233, 2.634, 17.566], [0.41, 7.792, 22.118], [5.661, 7.79, 22.123], [3.074, 6.04, 23.219], [3.073, 2.542, 23.222], [4.223, 7.79, 23.647], [9.86, 7.816, 17.775], [3.074, 9.539, 23.221], [7.066, 2.541, 21.64], [7.03, 0.791, 23.593], [7.934, 5.724, 19.342], [4.114, 0.495, 15.414], [2.219, 8.881, 15.023], [5.034, 7.176, 12.427], [7.725, 2.645, 14.848], [4.055, 4.483, 15.639], [1.158, 2.816, 16.467], [8.959, 6.9, 14.309], [1.425, 6.732, 17.53], [5.858, 4.6, 15.085], [0.895, 3.078, 11.349], [4.796, 5.124, 17.335], [10.026, 2.694, 17.465], [5.832, 1.301, 13.716], [6.264, 3.045, 13.986], [6.043, 9.884, 18.051], [9.887, 5.864, 18.74], [6.401, 6.046, 16.107], [3.98, 3.047, 14.436], [5.713, 6.62, 10.646], [1.829, 5.935, 16.025]]}, "structure_after_r2SCAN": {"cell_angstrom": [10.5, 10.5, 29.0], "elements": "O O O Si O Si Si Si O O O O O O Si O Si Si O O O O O O Si O Si O O Si Si Si O Si O O O Si Si O O O O O O O O Si O O O Si O Si O O O O O O Si O Si O Si O Si O Si O Si O O O O O O O Hf O O O O O O Hf Hf Hf O Hf O Hf O O Hf O O O O O O O O O O Hf O O Hf O O O O Hf O Hf Hf O O O O Hf O Hf O O Hf O O O Hf Hf O O Hf Hf Hf Hf O Hf Hf O O Hf O O O O Ga Al Ga O O Al O O O Al O O Ga O Ga Al", "tags": "10100011111111100111100011000101010111110011101110101110000000100111000011211211212212221111122212121121122211221111222221211221111121222221222111111111111111111111", "positions_angstrom": [[6.396, 3.715, 12.448], [4.009, 0.845, 5.948], [10.765, 3.272, 15.249], [4.506, 9.771, 6.063], [3.148, 3.468, 6.415], [2.521, 4.906, 7.012], [3.394, 5.005, 9.969], [8.887, 3.009, 9.434], [3.715, 6.135, 15.113], [1.052, 7.89, 10.124], [5.325, 8.914, 13.962], [9.703, 7.342, 15.907], [2.085, 6.915, 12.593], [0.746, 3.931, 12.737], [5.832, -0.106, 14.587], [4.399, 2.02, 8.308], [7.486, 9.611, 6.254], [4.714, 1.065, 9.624], [1.384, 1.263, 11.672], [3.321, 0.48, 10.178], [7.582, 6.47, 11.026], [7.993, 0.663, 6.113], [10.472, 0.589, 6.497], [8.596, 8.468, 5.84], [6.392, 7.832, 13.238], [9.599, 7.343, 12.615], [9.773, 7.464, 6.396], [3.448, 8.718, 5.352], [9.188, 4.302, 8.525], [2.648, 0.312, 11.625], [3.411, 1.947, 7.01], [6.092, 3.431, 10.93], [0.634, 7.739, 5.506], [3.63, 1.455, 14.38], [2.069, 1.305, 7.669], [2.722, 9.117, 11.774], [1.044, 5.726, 14.716], [2.225, 7.636, 11.154], [10.742, 4.451, 14.118], [7.38, 3.291, 9.995], [2.666, 6.396, 6.304], [0.243, 10.16, 8.893], [9.084, 8.591, 10.285], [5.075, 4.771, 10.393], [2.415, 3.921, 10.576], [9.349, 5.873, 6.323], [5.734, 10.272, 9.663], [4.981, 4.28, 18.744], [7.368, 8.684, 12.296], [8.902, 1.745, 8.391], [5.191, 2.126, 10.738], [9.834, 4.478, 7.037], [3.299, 6.602, 10.441], [7.248, 9.02, 16.797], [10.012, 2.872, 10.522], [1.863, 9.152, 7.192], [10.144, 7.732, 7.973], [6.03, 9.548, 5.481], [9.42, 3.087, 6.231], [0.948, 4.583, 7.186], [9.185, 1.55, 6.791], [3.348, 5.159, 8.369], [8.485, 7.725, 11.509], [7.209, 9.273, 7.817], [2.166, 7.961, 6.077], [7.225, 6.966, 14.328], [10.358, 8.628, 9.3], [7.089, 9.92, 15.475], [1.078, 0.036, 7.553], [4.611, 9.432, 7.661], [5.838, 8.989, 8.615], [5.655, 7.423, 9.004], [3.512, 4.541, 19.382], [2.62, 4.099, 16.403], [2.265, 4.152, 23.563], [2.278, 1.72, 17.779], [3.528, 8.001, 19.719], [4.704, 0.643, 23.613], [7.926, 9.44, 19.502], [8.828, 7.589, 19.337], [2.3, 2.406, 21.606], [8.761, 0.874, 19.518], [2.264, 0.652, 23.559], [7.516, 7.647, 23.564], [1.05, 0.785, 19.988], [6.141, 4.146, 22.09], [0.893, 4.149, 22.087], [8.81, 5.895, 23.187], [1.146, 3.81, 19.899], [7.106, 2.271, 19.327], [6.291, 0.473, 20.054], [1.784, 5.829, 19.364], [0.977, 7.697, 19.92], [4.706, 4.145, 23.614], [6.141, 0.644, 22.091], [9.954, 0.648, 23.615], [6.556, 7.579, 16.791], [2.302, 9.397, 21.605], [8.724, 9.186, 17.486], [9.957, 4.147, 23.613], [0.999, 9.361, 17.645], [3.607, 9.607, 17.806], [10.273, 2.4, 21.797], [3.504, 0.732, 12.963], [8.042, 5.216, 17.29], [8.808, 9.395, 23.189], [10.278, 9.4, 21.8], [5.024, 2.395, 21.8], [2.097, 9.384, 19.442], [3.615, 0.39, 19.958], [7.551, 5.898, 21.604], [10.276, 5.898, 21.794], [8.795, 3.638, 19.703], [3.005, 2.219, 19.541], [6.338, 8.043, 19.989], [8.791, 3.418, 16.165], [8.806, 2.397, 23.19], [5.026, 9.394, 21.797], [7.552, 9.392, 21.606], [7.516, 4.149, 23.56], [2.266, 7.646, 23.557], [4.944, 9.376, 19.372], [2.302, 5.894, 21.601], [3.451, 7.609, 13.762], [9.17, 4.921, 14.41], [5.026, 5.895, 21.797], [0.89, 0.651, 22.09], [4.948, 2.619, 18.766], [2.214, 1.427, 15.237], [6.317, 4.423, 19.73], [2.445, 10.135, 16.394], [10.245, 2.269, 19.329], [9.958, 7.645, 23.61], [7.583, 2.479, 17.524], [0.893, 7.646, 22.085], [6.144, 7.644, 22.09], [3.557, 5.894, 23.186], [3.556, 2.397, 23.188], [4.706, 7.644, 23.614], [10.253, 7.677, 17.692], [3.558, 9.394, 23.188], [7.55, 2.396, 21.607], [7.513, 0.646, 23.56], [8.37, 5.572, 19.283], [4.43, 0.352, 15.39], [2.512, 8.759, 15.03], [5.197, 7.044, 12.424], [7.954, 2.498, 14.787], [4.392, 4.366, 15.64], [1.476, 2.677, 16.429], [9.17, 6.772, 14.269], [1.816, 6.621, 17.49], [6.183, 4.47, 15.11], [1.033, 2.973, 11.315], [5.148, 5.035, 17.341], [10.367, 2.546, 17.41], [6.094, 1.12, 13.652], [6.448, 2.896, 13.972], [6.456, 9.783, 18.007], [10.31, 5.713, 18.687], [6.722, 5.913, 16.131], [4.37, 2.886, 14.463], [5.82, 6.553, 10.594], [2.165, 5.785, 15.997]]}, "run_times": ["melt and quench of 2 cells with the learned potential PET-MAD, 64 runs (164 atoms): 2,013 to 5,082 s each on 4 vCPUs (AMD EPYC, Intel Xeon).", "r²SCAN relaxation, 128 runs (164 atoms): 107 to 628 s each on 16 vCPUs (AMD EPYC, Intel Xeon).", "HSE06 single point, 4 runs (164 atoms): 346 to 918 s each on 16 vCPUs (AMD EPYC, Intel Xeon)."]}